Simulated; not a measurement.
{"formula": "VFeAs2", "space_group": "Pmn2_1", "property": "orbital make-up of the electronic states", "method": {"name": "r²SCAN, with Löwdin's projections of the states", "program": "our DFT code", "known_error": "In our tests on 61 crystals, our DFT code and VASP agreed within 0.05 eV on a centre and 1 point on a share nine times in ten, but another choice of orbitals often changes a share by 10 to 60% of itself, and typically moves a centre by 0.1 eV, or by 0.3 for an early metal's d and 0.7 for a metal's p."}, "notes": ["Our DFT code projects the states on free atoms' orbitals, made orthogonal by Löwdin's method, and our own script averages over energy, so counts and shares are approximate.", "A shell's centre is the mean energy of the middle 80% of its filled states, over all its element's atoms, and its marks are the means around their 10% and 90% points. Its count includes its share of the bonds, so a formally empty shell has one too.", "Energies are from the Fermi level, and states are counted down to −12 eV, or −17 for V 3d, As 4s and As 4p. A shell may have gaps between its marks, so its centre is a mean and needn't be a level. Weight in a distant band can pull a mark far out, and the centre too.", "Densities of states are of both spins, and are converged to about 5%, except beside narrow peaks and in dips. Those at the Fermi level are averaged over about 0.1 eV, so beside a steep edge they take in its tail.", "The rest of the states lies in shells that aren't named, such as most elements' outer s, or in no orbital, as between the atoms. Most metals' empty p shells aren't projected on, so their neighbours' counts and shares take in part of that weight.", "The remaining notes are on the crystal's structure and ground state.", "r²SCAN puts the magnetic metals Cr, Fe and Co too low in energy beside many of their compounds, so one that has been made can seem unstable, most of all where that element is among its competing phases.", "r²SCAN can give a metal moments that are too large, or that the real one lacks, and can choose the wrong order."], "structure": {"cell": {"a": 3.379, "b": 5.675, "c": 6.216}, "sites": [["V", "2a", 0, 0.2444, 0], ["Fe", "2a", 0, 0.7505, 0.1101], ["As", "2a", 0, 0.0578, 0.3779], ["As", "2a", 0, 0.5404, 0.7215]], "relaxed_in": "r²SCAN", "starting_structure": "a calculated one from the Open Quantum Materials Database"}, "values": {"filled_shells": {"V 3d": {"electrons_per_atom": 4.0, "centre_eV": -2.06, "lower_mark_eV": -5.6, "upper_mark_eV": -0.5}, "Fe 3d": {"electrons_per_atom": 6.8, "centre_eV": -2.49, "lower_mark_eV": -4.6, "upper_mark_eV": -0.6}, "As 4s": {"electrons_per_atom": 1.6, "centre_eV": -11.8, "lower_mark_eV": -13.3, "upper_mark_eV": -8.2}, "As 4p": {"electrons_per_atom": 3.7, "centre_eV": -4.07, "lower_mark_eV": -6.6, "upper_mark_eV": -1.8}}, "states_at_the_fermi_level_per_eV_per_atom": 0.25, "mean_states_per_eV_per_atom_in_ranges_from_the_fermi_level": {"−1.5 to 0 eV": 0.7, "−0.3 to 0 eV": 0.3, "0 to 0.3 eV": 0.32, "0 to 1.5 eV": 0.79}, "shares_at_the_fermi_level_percent": {"Fe 3d": 52, "V 3d": 29, "As 4p": 14, "As 4s": 2, "the rest": 4}, "states_at_the_fermi_level_per_eV_per_atom_of_its_element": {"V 3d": 0.28, "Fe 3d": 0.52, "As 4s": 0.008, "As 4p": 0.067}}, "ground_state": {"method": "r²SCAN", "program": "our DFT code", "energy_above_hull_meV_per_atom": 26, "magnetic_order": "ferromagnetic"}, "notes_on_the_results": {"notes": ["Within 1.5 eV of the Fermi level the density of states, per eV and atom and averaged over about 0.1 eV, is highest (1.31) at +1.30 eV. Within 1.5 eV of the Fermi level it is lowest (0.23) at −0.05 eV."]}, "run_times": {"this_property": ["Our DFT code, r²SCAN single point with density of states (8 atoms, 396 k-points, 2,508-point k-mesh for the density of states, spin-polarised): 99 s on 16 vCPUs (AMD EPYC)."]}}